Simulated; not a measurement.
{"formula": "Cu7Zn5", "space_group": "Cm", "property": "electric field gradients and quadrupole couplings", "method": {"name": "r²SCAN", "program": "dft", "known_error": "In our tests on 74 crystals, 83 quadrupole couplings of various elements lay typically 10% from the measured ones, and within 25% four times in five, though small ones can be far off."}, "notes": ["The gradients are for atoms at rest. Vzz is the tensor's principal value of largest size. A coupling is the size of eQVzz/h, for the isotope's tabulated quadrupole moment Q (Stone, IAEA, INDC(NDS)-0833, 2021). A site's number counts its element's sites in the structure's order."], "caution": "Some of these results are doubtful; see the notes after them.", "structure": {"cell": {"a": 10.923, "b": 3.707, "c": 8.171, "beta": 116.66}, "sites": [["Cu", "2a", 0, 0, 0], ["Cu", "2a", 0.0832, 0, 0.7487], ["Cu", "2a", 0.1692, 0, 0.5003], ["Cu", "2a", 0.2523, 0, 0.2526], ["Cu", "2a", 0.4165, 0, 0.7472], ["Cu", "2a", 0.5003, 0, 0.5048], ["Cu", "2a", 0.8379, 0, 0.5041], ["Zn", "2a", 0.3354, 0, 0.9986], ["Zn", "2a", 0.5912, 0, 0.2597], ["Zn", "2a", 0.6605, 0, 0.9952], ["Zn", "2a", 0.7498, 0, 0.7396], ["Zn", "2a", 0.9195, 0, 0.2617]], "relaxed_in": "r²SCAN", "starting_structure": "a calculated one from the Alexandria database"}, "values": {"sites": {"Cu1": {"Vzz_1e21_V_per_m2": -0.64, "asymmetry": 0.11, "Vzz_axis": "at 89° to its shortest bond (to Zn)", "isotope": "63Cu", "quadrupole_coupling_size_MHz": 3.4, "highest_NQR_line_MHz": 1.7}, "Cu2": {"Vzz_1e21_V_per_m2": -0.6, "asymmetry": 0.31, "Vzz_axis": "towards a neighbouring Cu", "isotope": "63Cu", "quadrupole_coupling_size_MHz": 3.18, "highest_NQR_line_MHz": 1.61}, "Cu3": {"Vzz_1e21_V_per_m2": -1.51, "asymmetry": 0.57, "Vzz_axis": "at 53° to its shortest bond (to Zn)", "isotope": "63Cu", "quadrupole_coupling_size_MHz": 8.04, "highest_NQR_line_MHz": 4.23}, "Cu4": {"Vzz_1e21_V_per_m2": -1.18, "asymmetry": 0.32, "Vzz_axis": "at 17° to its shortest bond (to Cu)", "isotope": "63Cu", "quadrupole_coupling_size_MHz": 6.26, "highest_NQR_line_MHz": 3.18}, "Cu5": {"Vzz_1e21_V_per_m2": 0.91, "asymmetry": 0.08, "Vzz_axis": "at 51° to its shortest bond (to Zn)", "isotope": "63Cu", "quadrupole_coupling_size_MHz": 4.84, "highest_NQR_line_MHz": 2.42}, "Cu6": {"Vzz_1e21_V_per_m2": 0.98, "asymmetry": 0.29, "Vzz_axis": "at 47° to its shortest bond (to Cu)", "isotope": "63Cu", "quadrupole_coupling_size_MHz": 5.21, "highest_NQR_line_MHz": 2.64}, "Cu7": {"Vzz_1e21_V_per_m2": -1.46, "asymmetry": 0.71, "Vzz_axis": "along b", "isotope": "63Cu", "quadrupole_coupling_size_MHz": 7.74, "highest_NQR_line_MHz": 4.19}, "Zn1": {"Vzz_1e21_V_per_m2": -1.27, "asymmetry": 0.11, "isotope": "67Zn", "quadrupole_coupling_size_MHz": 3.74, "highest_NQR_line_MHz": 1.12}, "Zn2": {"Vzz_1e21_V_per_m2": 0.92, "asymmetry": 0.42, "isotope": "67Zn", "quadrupole_coupling_size_MHz": 2.72, "highest_NQR_line_MHz": 0.79}, "Zn3": {"Vzz_1e21_V_per_m2": 1.48, "asymmetry": 0.37, "isotope": "67Zn", "quadrupole_coupling_size_MHz": 4.37, "highest_NQR_line_MHz": 1.28}, "Zn4": {"Vzz_1e21_V_per_m2": 1.01, "asymmetry": 0.68, "isotope": "67Zn", "quadrupole_coupling_size_MHz": 2.97, "highest_NQR_line_MHz": 0.829}, "Zn5": {"Vzz_1e21_V_per_m2": -0.62, "asymmetry": 0.23, "isotope": "67Zn", "quadrupole_coupling_size_MHz": 1.82, "highest_NQR_line_MHz": 0.541}}}, "ground_state": {"method": "r²SCAN", "program": "dft", "energy_above_hull_meV_per_atom": 26, "magnetic_order": "none"}, "notes_on_the_results": {"notes": ["At Cu1, a coarser mesh of k-points changes the gradient by 22%.", "At Cu2, a coarser mesh of k-points changes the gradient by 23%.", "At Cu3, a coarser mesh of k-points changes the gradient by 9%.", "At Cu4, a coarser mesh of k-points changes the gradient by 14%.", "At Cu5, a coarser mesh of k-points changes the gradient by 17%.", "At Cu6, a coarser mesh of k-points changes the gradient by 14%.", "At Cu7, a coarser mesh of k-points changes the gradient by 11%.", "By Löwdin's projections, Cu3's d orbitals hold 9.82 electrons, and dxy + dx²−y² − (dxz + dyz)/2 − dz² is 0.00, with z along the axis of Vzz; Cu4's d orbitals hold 9.82 electrons, and dxy + dx²−y² − (dxz + dyz)/2 − dz² is 0.00, with z along the axis of Vzz; Cu7's d orbitals hold 9.81 electrons, and dxy + dx²−y² − (dxz + dyz)/2 − dz² is −0.01, with z along the axis of Vzz. These counts move charge from anions to cations, so they compare only between sites with like neighbours, and to about 0.03 electron. A positive imbalance makes Vzz more positive, but uneven p orbitals, which aren't counted, often outweigh it.", "At Zn1, Zn2, Zn3, Zn4 and Zn5, a coarser mesh of k-points may change the gradient by up to a quarter, or by 0.04 × 10²¹ V/m² where it is small.", "The remaining notes are on the crystal's structure and ground state.", "Another structure of this formula, one from Alexandria in space group C2/m, lies 8 meV per atom below the crystal."]}, "run_times": {"this_property": ["r²SCAN single point with electric field gradients, 2 runs (12 atoms): 52 s (735 k-points) and 60 s (1,344 k-points) on 16 vCPUs (Intel Xeon).", "r²SCAN single point (12 atoms, 735 k-points): 81 s on 16 vCPUs (Intel Xeon).", "Together these used 51 vCPU-minutes."]}}